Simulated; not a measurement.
{"formula": "AuSbF6", "space_group": "P-1", "property": "effective masses", "method": {"name": "r²SCAN without spin–orbit coupling or phonons, as the bare bands' conductivity masses, averaged over each edge's carriers at 300 K", "program": "The DFT code and BoltzTraP2 26.3.1", "known_error": "We have no test on bands as narrow as its holes', whose masses depend strongly on the functional, and whose real carriers often hop as small polarons, while in our tests the electrons' masses of 12 semiconductors were 8% off HSE06's."}, "notes": ["A carrier's mass is the harmonic mean over directions.", "The distance to the next band is the least at one k-point, among the states within 0.1 eV of the edge.", "Spin–orbit coupling on its heavy atoms can change the masses markedly.", "Coordinates of k are in the reciprocal axes of the conventional cell.", "The remaining notes are on the crystal's structure and ground state.", "In our tests on compounds of Rh, Ir, Pd, Pt or Au with oxygen or a halogen, the gap in r²SCAN was typically 30 to 50% narrower than HSE06's, which may itself be too wide.", "With spin–orbit coupling a gap in r²SCAN is usually too narrow, so it needn't be nearer the real one than the gap without."], "caution": "The crystal's structure or ground state is in some doubt; see the notes after the results.", "values": {"electron_mass_mₑ": 0.82, "electron_masses_by_direction_mₑ": {"at 10° from [10−1]": 0.56, "at 24° from [1−11]": 1.0, "at 8° from b": 1.1}, "electron_density_of_states_mass_mₑ": 0.86, "effective_density_of_conduction_states_at_300_K_per_cm3": 2e+19, "conduction_bottom_at": "Γ", "distance_to_the_next_conduction_band_eV": 3.27, "hole_mass_mₑ": 6.8, "hole_masses_by_direction_mₑ": {"at 4° from c": 3.2, "at 19° from [1−10]": 12, "at 19° from [11−1]": 22}, "hole_density_of_states_mass_mₑ": 8.2, "effective_density_of_valence_states_at_300_K_per_cm3": 5.9e+20, "valence_top_at": "zone-boundary point k = (0, 0.5, 0)", "distance_to_the_next_valence_band_eV": 0.58}, "structure": {"cell": {"a": 5.045, "b": 4.987, "c": 6.756, "alpha": 60.6, "beta": 76.05, "gamma": 62.41}, "sites": [["Au", "1a", 0, 0, 0], ["Sb", "1f", 0.5, 0, 0.5], ["F", "2i", 0.2156, 0.1073, 0.3084], ["F", "2i", 0.1811, 0.2103, 0.6747], ["F", "2i", 0.5232, 0.4157, 0.3031]], "relaxed_in": "r²SCAN", "starting_structure": "a calculated one, made by putting other elements into a structure from the Materials Project or the Crystallography Open Database and relaxing it with the learned potential PET-OMat"}, "ground_state": {"method": "r²SCAN", "program": "dft", "energy_above_hull_meV_per_atom": 50, "magnetic_order": "none"}, "notes_on_the_results": {"notes": ["The remaining notes are on the crystal's structure and ground state.", "The crystal's relaxation moved far from the starting structure."]}, "run_times": {"this_property": ["r²SCAN single point with band energies, 5 runs (8 atoms, 75 k-points): from 5 s (bands at 263 k-points) to 7 s (bands at 320 k-points) on 16 vCPUs (AMD EPYC), summing to 32 s.", "BoltzTraP2, band interpolation and Boltzmann transport (8 atoms, 2 bands, 743 irreducible k-points): 14 s on 4 vCPUs (AMD EPYC).", "Together these used 9.5 vCPU-minutes."]}}